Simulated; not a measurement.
{"formula": "La4RhSn2", "space_group": "P2_1/m", "property": "Mössbauer parameters", "of": {"nucleus": "119Sn"}, "method": {"name": "r²SCAN", "program": "dft", "known_error": "In our tests its isomer shifts missed 27 measured ones by 0.12 mm/s on average, and its splittings were typically a quarter off, and too large for tin(II)."}, "notes": ["The parameters are for atoms at rest. Velocities are for the γ ray of 23.87 keV. The splitting has the sign of eQVzz, for the excited level's tabulated quadrupole moment Q of −132 mb (Stone, IAEA, INDC(NDS)-0833, 2021). A site's number counts its element's sites in the structure's order.", "The hyperfine field rests on the calculated magnetic order, leaves out its orbital and dipolar parts, and isn't given as a value. At Sb in Pd₂MnSb it was 15% too large (Phys. Rev. C 13, OSTI 7362589).", "The isomer shift is against CaSnO₃ or SnO₂, from the density at the nucleus by a straight line that is fitted to the measured shifts of 27 sites. How well it ranks similar crystals hasn't been tested.", "Spin–orbit coupling is left out, which can move the gradients at and beside Sn. In our tests it moved some heavy elements' by next to nothing, and Bi's in Bi₂Se₃ by over half.", "The gradients are those of the magnetic state, whose order, uneven filling of the orbitals or slight distortion can give a site a gradient or an asymmetry that the structure's symmetry forbids.", "Where the asymmetry is near 1, the signs and Vzz's axis say little."], "caution": "The crystal's structure or ground state is in some doubt; see the notes after the results.", "values": {"sites": {"Sn1": {"isomer_shift_mm_per_s": 1.87, "quadrupole_splitting_mm_per_s": -0.72, "Vzz_1e21_V_per_m2": 7.7, "asymmetry": 0.9, "Vzz_axis": "along b", "contact_hyperfine_field_T": null}, "Sn2": {"isomer_shift_mm_per_s": 1.9, "quadrupole_splitting_mm_per_s": 0.75, "Vzz_1e21_V_per_m2": -8.52, "asymmetry": 0.64, "Vzz_axis": "at 44° to its shortest bond (to La)", "contact_hyperfine_field_T": null}}, "mean_isomer_shift_mm_per_s": 1.88}, "structure": {"cell": {"a": 6.88, "b": 7.145, "c": 9.55, "beta": 105.7}, "sites": [["La", "2e", 0.1878, 0.25, 0.1009], ["La", "2e", 0.7488, 0.25, 0.6131], ["La", "4f", 0.2929, 0.0022, 0.747], ["Rh", "2e", 0.4765, 0.25, 0.3715], ["Sn", "2e", 0.1192, 0.25, 0.4345], ["Sn", "2e", 0.6868, 0.25, 0.9491]], "relaxed_in": "r²SCAN", "starting_structure": "a calculated one from the Alexandria database"}, "ground_state": {"method": "r²SCAN", "program": "dft", "energy_above_hull_meV_per_atom": 83, "magnetic_order": "ferromagnetic", "kind_of_order_is_decided_in_this_method": false}, "notes_on_the_results": {"notes": ["At Sn1 the calculation gives a contact hyperfine field of −0.4 T, counted as positive along the crystal's net spin moment.", "At Sn2 the calculation gives a contact hyperfine field of +0.7 T, counted as positive along the crystal's net spin moment.", "By Löwdin's projections, Sn1's valence shell holds 1.40 s and 3.15 p electrons, of which the p orbital along the axis of Vzz holds 1.04 electrons, and the two across it 1.05 each on average; Sn2's valence shell holds 1.42 s and 3.27 p electrons, of which the p orbital along the axis of Vzz holds 1.10 electrons, and the two across it 1.09 each on average. These counts move charge from anions to cations, so they compare only between sites with like neighbours, and to about 0.03 electron. In our tests an imbalance of under 0.2 electron followed the gradient poorly. In a few test crystals an s electron was worth about +3.6 mm/s of shift, and a p electron −0.4.", "The remaining notes are on the crystal's structure and ground state.", "The magnetic order is undecided, since the lowest states are too close to rank with confidence. DFT often gives a metal weak moments that the real one lacks, so this one's may not be real."]}, "run_times": {"this_property": ["r²SCAN single point with electric field gradients, 2 runs (14 atoms, spin-polarised): 2.4 min (200 k-points) and 4.4 min (420 k-points) on 16 vCPUs (Intel Xeon).", "r²SCAN single point (14 atoms, 200 k-points, spin-polarised): 1.7 min on 16 vCPUs (AMD EPYC).", "Together these used 2.3 vCPU-hours."]}}